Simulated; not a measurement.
{"formula": "Ta2CrCo3", "space_group": "R-3m", "property": "magnetic moments under pressure", "method": {"name": "r²SCAN, from cells of slightly less and more volume with the shape and atoms relaxed, at 0 K", "program": "dft", "known_error": "In our tests of r²SCAN on three strongly magnetic metals, the net moment's fall with pressure was within 12% of the measured one in two of them, but three times too small in YFe₂, and in 29 crystals whose d ln m/d ln V was 1 or more, another meta-GGA found no magnetic order in half, and typically differed by a factor of two in the rest."}, "notes": ["The values leave out spin–orbit coupling.", "The remaining notes are on the crystal's structure and ground state.", "r²SCAN puts the magnetic metals Cr, Fe and Co too low in energy beside many of their compounds, so one that has been made can seem unstable, most of all where that element is among its competing phases.", "r²SCAN can give a metal moments that are too large, or that the real one lacks, and can choose the wrong order."], "values": {"log_moment_slope_with_log_volume": 1.85, "hydrostatic_bulk_modulus_GPa": 219}, "structure": {"cell": {"a": 4.814, "c": 11.769}, "sites": [["Ta", "6c", 0, 0, 0.3738], ["Cr", "3a", 0, 0, 0], ["Co", "9d", 0.5, 0, 0.5]], "relaxed_in": "r²SCAN", "starting_structure": "a calculated one from the Alexandria database"}, "ground_state": {"method": "r²SCAN", "program": "dft", "energy_above_hull_meV_per_atom": 80, "magnetic_order": "ferromagnetic"}, "notes_on_the_results": {"notes": ["With 2% less and more volume (steps of 0.02 in ln V), and the shape and atoms relaxed, in the same magnetic order, the pressure changes by +4.59 and −4.18 GPa, which is a bulk modulus of 219 GPa. Each 1% of volume changes a by 0.31% and c by 0.39%.", "The integral of the spin density's size, which is 1.15 μB per atom, changes by −3.65% when squeezed and by +3.74% when stretched, so d ln m/d ln V is 1.85. The net moment changes by −0.125 and +0.137 μB per formula unit."]}, "run_times": {"this_property": ["r²SCAN relaxation in a fixed cell, 5 runs (6 atoms, 10×10×10 k-mesh, spin-polarised): from 10 s (1 step) to 16 s (3 steps) on 16 vCPUs, summing to 64 s."]}}